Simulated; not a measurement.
{"formula": "Tl4Sn5Sb8Se24", "space_group": "C2/m", "property": "relaxed structure and formation energy", "method": {"name": "r²SCAN+rVV10", "program": "our DFT code"}, "notes": ["The values with spin–orbit coupling rest on a further run, with no atom moved. All the others leave it out. In our tests on six compounds, our DFT code and VASP differed by 0.01 eV per atom on average in the coupling's effect on the formation energy.", "The hull is built from a list of measured and predicted phases of these elements, in the same method. Most of those were relaxed by a learned potential and then loosely by DFT, which in a few left the potential's cell as it was.", "Without spin–orbit coupling, which lowers free atoms of Tl, Pb, Bi and Po, the cohesive energy is too high.", "A label such as Tl1 counts that element's sites, in the structure's order.", "Our list of phases has no other structure of this formula, so none was compared."], "caution": "Some of these results are doubtful; see the notes after them.", "values": {"formation_energy_eV_per_atom": -0.383, "energy_above_hull_meV_per_atom": 2, "cohesive_energy_eV_per_atom": 3.16, "band_gap_eV": 0.0, "states_at_fermi_level_per_eV_per_atom": 0.09, "unenhanced_sommerfeld_coefficient_mJ_per_K2_per_mol_of_atoms": 0.2, "density_g_per_cm3": 6.31, "volume_Å3_per_atom": 27.46, "magnetic_order": "none", "formation_energy_with_spin_orbit_eV_per_atom": -0.362, "band_gap_with_spin_orbit_eV": 0.0, "states_at_fermi_level_with_spin_orbit_per_eV_per_atom": 0.09, "dimensions_of_bonding": 3, "is_polar": false, "nearest_neighbours_Å": {"Sb–Se": 2.6, "Sn–Se": 2.66, "Tl–Se": 3.22}, "neighbours": {"Tl1 and Tl2": "8 Se at 3.22 to 3.46 Å", "Sn1, Sn2 and Sn3": "6 Se at 2.66 to 2.77 Å [SnSe₆ octahedron, angles 87 to 96°]", "Sb1": "5 Se (1 at 2.62, 2 at 2.74 and 2 at 3.07 Å) [1 more Se at 3.53 Å]", "Sb2": "6 Se (3 at 2.62 to 2.71 and 3 at 3.10 to 3.46 Å)", "Sb3": "5 Se (1 at 2.60, 2 at 2.82 and 2 at 2.93 Å)", "Sb4": "6 Se at 2.82 to 2.88 Å [SbSe₆ octahedron, angles 87 to 96°]", "Se1": "1 Sn at 2.68 Å and 2 Sb at 2.82 Å", "Se2": "3 Sb (1 at 2.62 and 2 at 2.82 Å) and 1 Tl at 3.29 Å", "Se3": "1 Sn at 2.66 Å, 2 Sb at 2.88 Å and 1 Tl at 3.34 Å", "Se4": "3 Sb (1 at 2.62 and 2 at 2.93 Å) and 2 Tl at 3.28 Å", "Se5": "3 Sn (1 at 2.71 and 2 at 2.74 Å) and 2 Tl at 3.46 Å", "Se6": "3 Sn (1 at 2.73 and 2 at 2.74 Å) and 1 Sb at 3.46 Å", "Se7": "2 Sb at 2.71 Å (94° apart) and 3 Tl (1 at 3.22 and 2 at 3.34 Å)", "Se8": "3 Sn (1 at 2.68 and 2 at 2.77 Å)", "Se9": "5 Sb (1 at 2.60, 2 at 3.07 and 2 at 3.10 Å)", "Se10": "2 Sn at 2.73 Å, 1 Sb at 2.83 Å and 1 Tl at 3.46 Å", "Se11": "2 Sb at 2.74 Å (93° apart) and 4 Tl at 3.40 Å", "Se12": "2 Sn at 2.76 Å, 1 Sb at 2.86 Å and 2 Tl at 3.40 Å"}, "shortest_distances_of_other_pairs_Å": {"Sn–Sb": 3.85, "Sn–Sn": 3.87, "Tl–Tl": 3.96, "Sb–Sb": 3.96}, "lowest_mixture_of_other_formulas": [{"formula": "TlSbSe2", "space_group": "P2_1/m", "share_of_atoms": 0.39, "formation_energy_eV_per_atom": -0.389, "structure_is_from": "the Materials Project"}, {"formula": "SnSe2", "space_group": "P-3m1", "share_of_atoms": 0.366, "formation_energy_eV_per_atom": -0.443, "structure_is_from": "the Materials Project"}, {"formula": "Sb2Se3", "space_group": "Pnma", "share_of_atoms": 0.244, "formation_energy_eV_per_atom": -0.289, "structure_is_from": "the Materials Project"}], "energy_above_that_mixture_meV_per_atom": 2}, "measured": ["Measured at an unlisted temperature: a = 42.950 Å, b = 3.967 Å, c = 13.369 Å and β = 98.81° (Fang et al., Journal of the American Chemical Society, 2014; COD 4122318). The relaxed volume is the same. In the measured cell, the relaxed fractional coordinates put every atom within 0.24 Å of its measured place. One Sb atom's 6 nearest Se in the measured crystal lie at a mean of 2.76 Å, and in the relaxed one the same atoms lie at a mean of 2.85 Å. One Sn atom's 6 nearest Se in the measured crystal lie at a mean of 2.82 Å, and in the relaxed one the same atoms lie at a mean of 2.73 Å. Either the calculation or the measurement may be at fault, since published coordinates are often much less sure than the cell.", "Measured: volume 27.45 Å³/atom (293 K, diffraction)."], "structure": {"cell": {"a": 43.002, "b": 3.962, "c": 13.413, "beta": 99.81}, "sites": [["Tl", "4i", 0.0039, 0, 0.351], ["Tl", "4i", 0.2922, 0, 0.9105], ["Sn", "2a", 0, 0, 0], ["Sn", "4i", 0.1404, 0, 0.3058], ["Sn", "4i", 0.2872, 0, 0.5594], ["Sb", "4i", 0.0872, 0, 0.5911], ["Sb", "4i", 0.1887, 0, 0.793], ["Sb", "4i", 0.3895, 0, 0.1348], ["Sb", "4i", 0.4308, 0, 0.8322], ["Se", "4i", 0.0629, 0, 0.0157], ["Se", "4i", 0.0695, 0, 0.7686], ["Se", "4i", 0.0797, 0, 0.3253], ["Se", "4i", 0.1584, 0, 0.9464], ["Se", "4i", 0.203, 0, 0.2974], ["Se", "4i", 0.2254, 0, 0.5829], ["Se", "4i", 0.2713, 0, 0.1296], ["Se", "4i", 0.3489, 0, 0.548], ["Se", "4i", 0.3642, 0, 0.2974], ["Se", "4i", 0.3652, 0, 0.8357], ["Se", "4i", 0.4561, 0, 0.4646], ["Se", "4i", 0.4981, 0, 0.8559]], "relaxed_in": "r²SCAN+rVV10", "before_relaxation": {"source": "a measured one from the Crystallography Open Database", "space_group": "C2/m", "cell": {"a": 42.95, "b": 3.967, "c": 13.369, "beta": 98.81}, "sites": [["Tl", "4i", 0.0024, 0, 0.3536], ["Tl", "4i", 0.2923, 0, 0.9084], ["Sn", "2a", 0, 0, 0], ["Sn", "4i", 0.1409, 0, 0.3046], ["Sn", "4i", 0.2876, 0, 0.5567], ["Sb", "4i", 0.0885, 0, 0.5879], ["Sb", "4i", 0.1895, 0, 0.7935], ["Sb", "4i", 0.3891, 0, 0.1365], ["Sb", "4i", 0.4307, 0, 0.838], ["Se", "4i", 0.0659, 0, 0.0178], ["Se", "4i", 0.0697, 0, 0.7648], ["Se", "4i", 0.0771, 0, 0.3083], ["Se", "4i", 0.1578, 0, 0.9466], ["Se", "4i", 0.2031, 0, 0.2954], ["Se", "4i", 0.2247, 0, 0.5858], ["Se", "4i", 0.2708, 0, 0.128], ["Se", "4i", 0.3517, 0, 0.5496], ["Se", "4i", 0.3628, 0, 0.2991], ["Se", "4i", 0.367, 0, 0.8401], ["Se", "4i", 0.4542, 0, 0.4715], ["Se", "4i", 0.4952, 0, 0.8474]]}}, "notes_on_the_results": {"notes": ["DFT reaches this structure both by itself and after a learned potential has taken the relaxation's first steps. No distortion of lower symmetry was looked for, except any that an order of spins or orbitals brings, so the crystal may be unstable against one.", "The states at the Fermi level are averaged over about 0.1 eV. Its bands overlap so little that this average may be what gives it most of them, so they and the Sommerfeld coefficient are only rough.", "Through its 8 Se, Tl1 shares faces with 3 Tl and 1 Sb, edges with 2 Tl, 1 Sn and 3 Sb, and corners with 3 Sn and 6 Sb. Through its 8 Se, Tl2 shares faces with 2 Tl, edges with 2 Tl, 3 Sn and 4 Sb, and corners with 2 Sn and 5 Sb. Through its 6 Se, Sn1 shares edges with 2 Tl, 2 Sn and 4 Sb, and corners with 4 Tl. Through its 6 Se, Sn2 shares edges with 2 Tl, 4 Sn and 2 Sb, and a corner with 1 Tl. Through its 6 Se, Sn3 shares edges with 1 Tl and 6 Sn, and corners with 2 Tl and 3 Sb. Through its 5 to 6 Se, each Sb shares a face with 0 to 1 Tl, edges with 1 to 3 Tl, 0 to 4 Sn and 2 to 6 Sb, and corners with 1 to 4 Tl, 0 to 3 Sn and 0 to 2 Sb (Sb–Se–Sb 173°).", "The formation energy is relative to hcp Tl, grey Sn, rhombohedral Sb and trigonal Se.", "The relaxed crystal is itself among the listed phases, and the Materials Project or the COD lists a sample in its space group.", "No moments survive from a start with parallel spins.", "It has no gap, as the valence and conduction bands overlap, by at least 0.11 eV.", "With spin–orbit coupling it has no gap, as the valence and conduction bands overlap by at least 0.09 eV. Without it there is none, as they overlap by at least 0.11 eV. The two overlaps come from different k-points, so a change in them needn't all be the coupling's.", "Its bands, in r²SCAN+rVV10, touch or overlap only slightly, and that functional can close a real gap."], "on_the_method": {"known_error": "On compounds with a large volume per atom in our tests, it missed measured formation enthalpies by 0.06 eV per atom and volumes by 1.7% on average. Its competing phases and elements may have used any of our builds. Put on one zero, their energies agreed within 0.13 meV per atom in nine of ten, but about one magnetic run in fifty ended in another state."}}, "run_times": {"relaxation_and_ground_state": ["The learned potential PET-MAD, first guess at the structure, which DFT may not use (41 atoms): 25 s on 4 vCPUs (AMD EPYC).", "Our DFT code, r²SCAN+rVV10 single point, 4 runs (41 atoms): from 13 s (45 k-points, light settings) to 50 s (45 k-points, spin-polarised, light settings) on 16 vCPUs, summing to 1.7 min.", "Our DFT code, r²SCAN+rVV10 relaxation, 4 runs (41 atoms): from 43 s (40 k-points, 4 steps) to 2.1 min (45 k-points, 9 steps) on 16 vCPUs (Intel Xeon), summing to 4.7 min.", "Our DFT code, r²SCAN+rVV10 single point with band energies, 3 runs (41 atoms, 45 k-points): from 21 s (bands at 13 k-points) to 58 s (bands at 96 k-points) on 16 vCPUs (AMD EPYC), summing to 1.7 min.", "Our DFT code, r²SCAN+rVV10 single point with density of states (41 atoms, 48 k-points, 384-point k-mesh for the density of states): 2.2 min on 16 vCPUs (Intel Xeon).", "Our DFT code, r²SCAN+rVV10+SOC single point with density of states (41 atoms, 48 k-points, 384-point k-mesh for the density of states): 3.1 min on 16 vCPUs (AMD EPYC).", "Our DFT code, r²SCAN+rVV10+SOC single point with band energies (41 atoms, 48 k-points, bands at 11 k-points): 81 s on 16 vCPUs (AMD EPYC).", "Together these used 4.0 vCPU-hours."]}}